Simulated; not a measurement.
{"formula": "Y0.75Mg0.25B2", "space_group": "P6/mmm", "property": "random alloy", "of": {"alloy": "Y1-xMgxB2", "x": 0.25}, "method": {"name": "r²SCAN on a special quasirandom cell of 60 atoms, at 0 K and without the entropy of mixing", "program": "The DFT code, and icet 4.0 for the arrangement", "known_error": "We have no test on such alloys, and in our tests on eight alloys of two metals, the mixing energy missed the measured or fitted one by 17 meV per atom on average, and by 48 in Cu–Au."}, "notes": ["Neither end member was found to have moments, and the cell was calculated without spin.", "The distances are means over each shared site's 12 nearest atoms."], "values": {"mixing_energy_meV_per_atom": 22.2, "interaction_parameter_eV_per_shared_site": 0.355, "formation_energy_eV_per_atom": -0.495, "density_g_per_cm3": 4.51, "volume_Å3_per_atom": 11.59, "volume_above_vegards_law_percent": 1.2, "mean_nearest_neighbour_distances_Å": {"Y–B": 2.68, "Mg–B": 2.66}}, "structure": {"cell": {"a": 3.242, "c": 3.82}, "sites": [[{"Y": 0.75, "Mg": 0.25}, "1a", 0, 0, 0], ["B", "2d", "1/3", "2/3", 0.5]], "relaxed_in": "r²SCAN", "starting_structure": "one between the relaxed YB2 and MgB2, both begun in the structure of YB2, which is a measured one from the Crystallography Open Database"}, "ground_state": {"method": "r²SCAN", "program": "dft", "energy_above_hull_meV_per_atom": 116}, "notes_on_the_results": {"notes": ["Among measured and predicted phases the hull is of Y2B5 (P2_1/c), YB4 (P4/mbm) and Mg, and lies 94 meV per atom below the end members in this structure, from which the mixing energy is taken.", "The mixing energy takes the end members on the cell's own k-points, and would be 22.2 meV per atom with them on their usual meshes. In our tests on small cells of metals, the k-points left errors of up to 4 meV per atom in the mixing energy.", "The structure is the supercell's average, in YB2's symmetry, and the atoms lie up to 0.08 Å from its sites. A learned potential took the relaxation's first steps, and DFT finished it.", "The formation energy is relative to hcp Mg, hcp Y (ferromagnetic in r²SCAN, unlike the real metal; the moments lower that metal by about 40 meV per Y atom) and α-rhombohedral B."]}, "run_times": {"this_property": ["r²SCAN single point, 5 runs (3 atoms): from 3 s (294 k-points, spin-polarised) to 26 s (3,000 k-points) on 4 vCPUs (AMD EPYC), summing to 38 s.", "r²SCAN relaxation, 2 runs (3 atoms): 4 s (1,210 k-points, 5 steps) and 7 s (6,800 k-points, 4 steps) on 4 vCPUs (AMD EPYC).", "r²SCAN single point with band energies (3 atoms, 1,440 k-points, bands at 414 k-points): 4 s on 4 vCPUs (AMD EPYC).", "The learned potential PET-MAD, first guess at the structure, which DFT may not use (3 atoms): 11 s on 4 vCPUs (AMD EPYC).", "r²SCAN single point, 5 runs (3 atoms): from 5 s (448 k-points, spin-polarised) to 32 s (3,000 k-points) on 4 vCPUs (Intel Xeon), summing to 56 s.", "r²SCAN single point (60 atoms, 150 k-points): 2.5 min on 16 vCPUs (Intel Xeon).", "r²SCAN relaxation, 3 runs (3 atoms): from 6 s (648 k-points, 4 steps) to 8 s (1,584 k-points, 6 steps) on 4 vCPUs (Intel Xeon), summing to 21 s.", "r²SCAN relaxation, 2 runs: 6 s (3 atoms, 9,196 k-points, 7 steps) and 1.7 min (60 atoms, 4×4×4 k-mesh, 5 steps) on 16 vCPUs (Intel Xeon).", "r²SCAN single point with band energies (3 atoms, 1,859 k-points, bands at 500 k-points): 8 s on 4 vCPUs (Intel Xeon).", "The learned potential PET-MAD, relaxations of the shaken end members, with the choice of their supercell (60 atoms): 24 s on 4 vCPUs (AMD EPYC).", "icet and the learned potential PET-MAD, search for a special quasirandom structure, and its relaxation to start DFT from (60 atoms): 28 s on 4 vCPUs (AMD EPYC).", "Together these used 82 vCPU-minutes.", "Its runs, timed or not, include those on its pure end members."]}}